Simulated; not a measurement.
{"formula": "HfCuZnSn", "space_group": "Pmmm", "property": "Mössbauer parameters", "of": {"nucleus": "119Sn"}, "method": {"name": "r²SCAN", "program": "dft", "known_error": "In our tests its isomer shifts missed 27 measured ones by 0.12 mm/s on average, and its splittings were typically a quarter off, and too large for tin(II)."}, "notes": ["The parameters are for atoms at rest. Velocities are for the γ ray of 23.87 keV. The splitting has the sign of eQVzz, for the excited level's tabulated quadrupole moment Q of −132 mb (Stone, IAEA, INDC(NDS)-0833, 2021).", "The isomer shift is against CaSnO₃ or SnO₂, from the density at the nucleus by a straight line that is fitted to the measured shifts of 27 sites. How well it ranks similar crystals hasn't been tested.", "Spin–orbit coupling is left out, which can move the gradients at and beside Hf and Sn. In our tests it moved some heavy elements' by next to nothing, and Bi's in Bi₂Se₃ by over half.", "The remaining notes are on the crystal's structure and ground state.", "r²SCAN puts grey tin, the reference for Sn, about 0.1 eV per atom too far below white tin, the metal (against the real difference in Mehl et al., arXiv:2010.07168). So a metal's formation energy can be about 0.1 eV too high for each Sn atom, as our fit to measured intermetallics also finds, with a wide scatter. That changes its energy above the hull only where elemental Sn is a competing phase."], "values": {"sites": {"Sn": {"isomer_shift_mm_per_s": 1.72, "quadrupole_splitting_mm_per_s": -1.66, "Vzz_1e21_V_per_m2": 19.9, "asymmetry": 0.19, "Vzz_axis": "along b"}}}, "structure": {"cell": {"a": 4.081, "b": 4.079, "c": 4.128}, "sites": [["Hf", "1a", 0, 0, 0], ["Cu", "1g", 0, 0.5, 0.5], ["Zn", "1f", 0.5, 0.5, 0], ["Sn", "1d", 0.5, 0, 0.5]], "relaxed_in": "r²SCAN", "starting_structure": "a calculated one from the Alexandria database"}, "ground_state": {"method": "r²SCAN", "program": "dft", "energy_above_hull_meV_per_atom": 54, "magnetic_order": "none"}, "notes_on_the_results": {"notes": ["By Löwdin's projections, Sn's valence shell holds 1.41 s and 3.27 p electrons, of which the p orbital along the axis of Vzz holds 1.00 electrons, and the two across it 1.14 each on average. These counts move charge from anions to cations, so they compare only between sites with like neighbours, and to about 0.03 electron. In our tests an imbalance of under 0.2 electron followed the gradient poorly. In a few test crystals an s electron was worth about +3.6 mm/s of shift, and a p electron −0.4."]}, "run_times": {"this_property": ["r²SCAN single point with electric field gradients, 2 runs (4 atoms): 20 s (5,488 k-points) and 46 s (14,440 k-points) on 16 vCPUs (AMD EPYC).", "r²SCAN single point (4 atoms, 3,168 k-points): 55 s on 4 vCPUs (AMD EPYC).", "Together these used 21 vCPU-minutes."]}}